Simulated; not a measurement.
{"formula": "Sn2P2S6", "space_group": "P2_1/c", "property": "surface energy and band edges", "of": {"face": "(0 1 1)", "termination": "SnS, with 2 S at 0.59 Å beneath it as cut"}, "method": {"name": "r²SCAN on a slab, with HSE06 for the band edges that are marked so", "program": "dft", "known_error": "In our tests on ten faces, ionisation energies were on average 0.4 eV off in HSE06 and 0.8 in r²SCAN, and up to 1.1 and 1.7 too low (MgO), and seven faces' affinities 0.3 and 0.4 eV off on average, and up to 0.9 and 1.2; the surface energy is untested."}, "notes": ["The cut breaks 2.5 Sn–S (2.83 Å) bonds per nm², besides 2.5 Sn–S (3.36 Å) contacts, for the two new faces together.", "The slab is bare and stoichiometric. A learned potential (PET-OMat) chose its cut and starting positions, from which r²SCAN relaxed it, with its middle held. A reconstruction may have been missed.", "The values leave out spin–orbit coupling.", "The remaining notes are on the crystal's structure and ground state.", "A real form can lie above another if it is made at high pressure or temperature. DFT can also misrank two forms, as r²SCAN puts rutile above anatase, and hcp Co above bcc.", "The gap in r²SCAN is typically 20 to 30% too narrow, by our tests."], "caution": "Some of these results are doubtful; see the notes after them.", "structure": {"cell": {"a": 6.575, "b": 7.657, "c": 11.508, "beta": 123.83}, "sites": [["Sn", "4e", 0.2397, 0.1491, 0.2832], ["P", "4e", 0.1243, 0.605, 0.0711], ["S", "4e", 0.097, 0.2024, 0.94], ["S", "4e", 0.2986, 0.6871, 0.9792], ["S", "4e", 0.3538, 0.0008, 0.7625]], "relaxed_in": "r²SCAN", "starting_structure": "a calculated one from the Materials Project", "slab": {"atoms": 60, "thickness_A": 17.9, "surface_cell": {"a": 6.58, "b": 12.25, "gamma": 90.8}}}, "values": {"surface_energy_J_per_m2": 0.099, "ionisation_energy_eV": 5.98, "electron_affinity_eV": 3.97, "ionisation_energy_hse06_eV": 6.24, "electron_affinity_hse06_eV": 3.81, "gap_at_face_eV": 2.02, "tensile_surface_stress_averaged_over_directions_N_per_m": 0.0, "outer_atoms_move_out_from_slab_middle_A": {"Sn": -0.54, "S": -0.01}}, "ground_state": {"method": "r²SCAN", "program": "dft", "energy_above_hull_meV_per_atom": 7, "magnetic_order": "none"}, "notes_on_the_results": {"notes": ["The face is weakly bound and r²SCAN lacks long-range dispersion forces, so its surface energy may be too low.", "The remaining notes are on the crystal's structure and ground state.", "The crystal lies 7 meV per atom above another structure of this formula, a measured one (COD 7222638) in space group Pc."]}, "run_times": {"this_property": ["The learned potential PET-OMat, first guess at the structure, which DFT may not use (20 atoms): 13 s on 4 vCPUs (AMD EPYC).", "The learned potential PET-OMat, screening and relaxations of candidate slabs, 3 runs (at most 128 atoms): from 83 s (1 face) to 10 min (15 faces) on 16 vCPUs (AMD EPYC), summing to 13 min.", "r²SCAN relaxation in a fixed cell, 6 runs (cell with vacuum): from 24 s (40 atoms, 6 k-points, 6 steps) to 43 s (60 atoms, 6 k-points, 8 steps) on 16 vCPUs (AMD EPYC), summing to 3.3 min.", "r²SCAN single point, 6 runs (cell with vacuum): from 18 s (40 atoms, 8 k-points) to 39 s (60 atoms, 12 k-points) on 16 vCPUs (AMD EPYC), summing to 2.5 min.", "r²SCAN single point, 6 runs: from 11 s (20 atoms, 36 k-points) to 32 s (40 atoms, 4 k-points, cell with vacuum) on 4 vCPUs (AMD EPYC), summing to 2.1 min.", "r²SCAN single point with band energies, 3 runs (60 atoms, cell with vacuum): from 56 s (12 k-points, bands at 16 k-points) to 85 s (12 k-points, bands at 17 k-points) on 16 vCPUs (AMD EPYC), summing to 3.5 min.", "r²SCAN single point with band energies, 2 runs (20 atoms, bands at 1 k-point): 12 s (24 k-points) and 12 s (16 k-points) on 4 vCPUs (AMD EPYC).", "HSE06 single point with band energies (20 atoms, 24 k-points, bands at 4 k-points): 26 s on 32 vCPUs (AMD EPYC).", "HSE06 single point, 3 runs (40 atoms, cell with vacuum): from 27 s (2 k-points) to 52 s (4 k-points) on 16 vCPUs (AMD EPYC), summing to 2.1 min.", "Together these used 7.0 vCPU-hours.", "These runs were for 3 cuts of its faces together."]}}